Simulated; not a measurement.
{"formula": "Sr2ZnTiS5", "space_group": "Cmc2_1", "property": "point defect", "of": {"defect": "S vacancy", "site": ["S", "4a", 0, 0.2829, 0.0357]}, "method": {"name": "HSE06 supercell at one k-point, with the atoms held where r²SCAN left them after a search in PBEsol, and corrected for its size", "program": "VASP 6.6.1, with our DFT code for the band gap and the permittivities, and pydefect 0.10.1 for the correction", "known_error": "Seven anion vacancies' levels were 0.5 eV from measured ones on average."}, "caution": "Some of these results are doubtful; see the notes after them.", "values": {"host_band_gap_eV": 1.28, "stable_charges": [2, 1, 0], "further_charges_may_be_stable": true, "transition_levels": [{"charges": "+2/+1", "above_valence_band_eV": 0.82, "below_conduction_band_eV": 0.46}, {"charges": "+1/0", "above_valence_band_eV": null, "below_conduction_band_eV": null}]}, "structure": {"cell": {"a": 3.819, "b": 17.134, "c": 12.116}, "sites": [["Sr", "4a", 0, 0.1098, 0], ["Sr", "4a", 0, 0.1277, 0.38], ["Zn", "4a", 0, 0.4404, 0.2387], ["Ti", "4a", 0, 0.2139, 0.6689], ["S", "4a", 0, 0.0677, 0.6341], ["S", "4a", 0, 0.2829, 0.0357], ["S", "4a", 0, 0.3015, 0.3066], ["S", "4a", 0, 0.3501, 0.6837], ["S", "4a", 0, 0.4998, 0.4037]], "relaxed_in": "r²SCAN", "starting_structure": "a calculated one from the Alexandria database"}, "ground_state": {"method": "r²SCAN", "program": "our DFT code", "energy_above_hull_meV_per_atom": 50, "magnetic_order": "none"}, "notes_on_the_results": {"notes": ["By its imaginary polar vibration the perfect crystal would distort at 0 K, and these numbers are for the undistorted form.", "Charges from +2 to 0 were calculated, in a supercell of 54 atoms whose images lie 10.3 Å apart. There, at one mean-value k-point, away from Γ, VASP relaxed eight defect structures with PBEsol, and then, with r²SCAN, the best at each charge that the defect held. A relaxation stops, often at its first step in the second functional, once it is predicted to gain under 4 meV more in the first or 8 meV in the second, and that gain is counted. One that runs out of steps may have up to 50 meV left. The size correction (after Kumagai and Oba) uses a static permittivity taken as 17 to over 200 by axis. In our DFT code's perturbation theory with r²SCAN a polar vibration is imaginary, at 140i cm⁻¹, so the crystal has no static permittivity of its own, and that vibration is taken as real and very soft. Of three sites it is on the one that is lowest at a charge of +2, by 0.26 and 0.37 eV in PBEsol. Its other charges were started only there, and on another site its levels may differ. Of the five sites that S has, only three were calculated.", "VASP then ran HSE06 on two of the defect's structures and on the perfect cell, with the atoms held. Those are the states that were stable in r²SCAN or might become so, and the hybrid hasn't tested any other charge. The valence-band top is the perfect cell's highest level, moved by r²SCAN's step from its k-point to the true top, and the gap of 1.3 eV is HSE06's by our DFT code.", "As the Fermi level rises through the gap, the defect's charge goes from +2 to +1, then 0. (+2/+1) lies 0.82 eV above the valence-band top and 0.46 eV below the conduction-band bottom. (+1/0) isn't settled: at a charge of 0, a further electron may well be held like the one before it, but this method can't show by how much. It isn't known whether the defect can turn negative.", "Counting from the valence-band top, the study from r²SCAN's energies, in the same gap, has (+2/+1) at 0.91 eV; (+1/0) not settled. That study's energy at a charge of +1 isn't plain r²SCAN's, whose self-interaction tends to spread a carrier. The trapped electron's energy is taken from its orbital, as calculated in the same structure without that carrier.", "At a charge of +2, its 2 nearest Ti (at first 2.50 Å away) move about 0.45 Å outwards, and its nearest Sr (at first 3.00 Å away) moves about 0.15 Å outwards. At a charge of +1, with one unpaired electron and 68% of the atoms' spin on one Ti, its 2 nearest Ti (at first 2.50 Å away) move about 0.45 Å outwards, and its nearest Sr (at first 3.00 Å away) moves about 0.15 Å outwards.", "With self-interaction taken out, the study in r²SCAN traps an electron 0.36 eV from the conduction-band bottom, at a charge of +1. Methods can differ by half an eV or more on such a carrier, even on one structure.", "The remaining notes are on the crystal's structure and ground state.", "At its size, the gap in r²SCAN is typically 20 to 40% too narrow, by our tests, and can be under half the real one."]}, "run_times": {"this_property": ["Our DFT code, r²SCAN single point (18 atoms, 24 k-points): 17 s on 4 vCPUs (Intel Xeon).", "Our DFT code, HSE06 single point with band energies (18 atoms, 81 k-points, bands at 1 k-point): 3.7 min on 32 vCPUs (Intel Xeon).", "Our DFT code, r²SCAN single point with band energies (18 atoms, 81 k-points, bands at 4 k-points): 31 s on 4 vCPUs (Intel Xeon).", "Our DFT code, r²SCAN DFPT Γ-point phonons, permittivity and Born charges with their ground state (18 atoms, 120 k-points, 675-point k-mesh for the density and further k-points of its own for the field's response): 11 min on 16 vCPUs (Intel Xeon).", "pydefect, finite-size charge corrections, 13 runs: 2 to 5 s each on 4 vCPUs, summing to 42 s.", "Its runs, timed or not, include those on the perfect crystal, and the semilocal search for the defect's structures."]}}